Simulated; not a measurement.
{"series": "exchange with a surface group, as the crystal changes (reaction: H₂(g) + Cl* → H* + HCl(g); face: (111); cover of the other sites: Cl)", "what_changes": "the crystal", "about": "These values are gathered from the members' own records, and the series may have further members that aren't given here. A pair of members is compared in the methods that have both. The methods disagree on it if two put it in opposite orders, each by more than any stated margin, and it's otherwise too close to tell if one is within that margin. Signs are counted likewise. A percentage is null where the mean size is within the margin. Agreement between methods doesn't show that they're right.", "quantities": [{"quantity": "the barrier from the lowest earlier minimum on the surface to the saddle, in eV", "methods_and_checks": ["Plane-wave PAW DFT on slabs in the DFT code, with no zero-point terms. A learned potential proposed the structures, r²SCAN+rVV10 converged them, and any other method is a single point on those. This sort of step hasn't been checked against measurements. Where 17 of our saddles' energies from the gas were set against experiments, mostly for small molecules on silicon and metals, r²SCAN+rVV10 was off by 0.38 eV on average (70% of their mean size), and too low in 16. On the same structures the error was 0.30 eV (55%) in rev-vdW-DF2, 0.28 eV (51%) in RPBE. RPBE has no dispersion term, so can put a state that dispersion binds, as it does a large adsorbed molecule, far too high. The methods' agreement is therefore also counted without it. A value “on a cluster” is a hybrid's on the slab, corrected to the named method on a cluster that is cut from it, and so isn't independent of that hybrid's."], "members": [{"member": "Ge, at a surface Ge atom", "r²SCAN+rVV10": 2.04, "CCSD(T) on a cluster": 2.39, "HSE06-D3(BJ)": 2.1, "rev-vdW-DF2": 1.95, "RPBE": 2.17, "ωB97M-V on a cluster": 2.31}, {"member": "Si, at a surface Si atom", "note": "Its own record lists a doubt.", "r²SCAN+rVV10": 2.25, "CCSD(T) on a cluster": 2.55, "HSE06-D3(BJ)": 2.28, "rev-vdW-DF2": 2.19, "RPBE": 2.41, "ωB97M-V on a cluster": 2.48}], "agreement": {"margin": 0.03, "all methods but CCSD(T) on a cluster and RPBE and ωB97M-V on a cluster": {"on_each_member's_sign": {"agree": 2, "disagree": 0}, "on_each_pair's_order": {"agree": 1, "disagree": 0}}, "all methods": {"on_each_member's_sign": {"agree": 2, "disagree": 0}, "on_each_pair's_order": {"agree": 1, "disagree": 0}}, "HSE06-D3(BJ) against r²SCAN+rVV10": {"on_each_member's_sign": {"agree": 2, "disagree": 0}, "on_each_pair's_order": {"agree": 1, "disagree": 0}, "mean_difference": 0.045, "mean_absolute_difference_as_percent_of_the_mean_size": 2.1, "mean_absolute_difference_in_changes_between_members_as_percent_of_their_mean_size": 14.3}, "rev-vdW-DF2 against r²SCAN+rVV10": {"on_each_member's_sign": {"agree": 2, "disagree": 0}, "on_each_pair's_order": {"agree": 1, "disagree": 0}, "mean_difference": -0.075, "mean_absolute_difference_as_percent_of_the_mean_size": 3.5, "mean_absolute_difference_in_changes_between_members_as_percent_of_their_mean_size": 14.3}, "CCSD(T) on a cluster against r²SCAN+rVV10": {"on_each_member's_sign": {"agree": 2, "disagree": 0}, "on_each_pair's_order": {"agree": 1, "disagree": 0}, "mean_difference": 0.325, "mean_absolute_difference_as_percent_of_the_mean_size": 15.2, "mean_absolute_difference_in_changes_between_members_as_percent_of_their_mean_size": 23.8}, "RPBE against r²SCAN+rVV10": {"on_each_member's_sign": {"agree": 2, "disagree": 0}, "on_each_pair's_order": {"agree": 1, "disagree": 0}, "mean_difference": 0.145, "mean_absolute_difference_as_percent_of_the_mean_size": 6.8, "mean_absolute_difference_in_changes_between_members_as_percent_of_their_mean_size": 14.3}, "ωB97M-V on a cluster against r²SCAN+rVV10": {"on_each_member's_sign": {"agree": 2, "disagree": 0}, "on_each_pair's_order": {"agree": 1, "disagree": 0}, "mean_difference": 0.25, "mean_absolute_difference_as_percent_of_the_mean_size": 11.7, "mean_absolute_difference_in_changes_between_members_as_percent_of_their_mean_size": 19.0}}}, {"quantity": "the largest rise on the whole way from the reactants to the products, any desorption included, in eV", "methods_and_checks": ["Plane-wave PAW DFT on slabs in the DFT code, with no zero-point terms. A learned potential proposed the structures, r²SCAN+rVV10 converged them, and any other method is a single point on those. This sort of step hasn't been checked against measurements. Where 17 of our saddles' energies from the gas were set against experiments, mostly for small molecules on silicon and metals, r²SCAN+rVV10 was off by 0.38 eV on average (70% of their mean size), and too low in 16. On the same structures the error was 0.30 eV (55%) in rev-vdW-DF2, 0.28 eV (51%) in RPBE. RPBE has no dispersion term, so can put a state that dispersion binds, as it does a large adsorbed molecule, far too high. The methods' agreement is therefore also counted without it. A value “on a cluster” is a hybrid's on the slab, corrected to the named method on a cluster that is cut from it, and so isn't independent of that hybrid's."], "members": [{"member": "Ge, at a surface Ge atom", "r²SCAN+rVV10": 2.04, "CCSD(T) on a cluster": 2.39, "HSE06-D3(BJ)": 2.1, "rev-vdW-DF2": 1.95, "RPBE": 2.17, "ωB97M-V on a cluster": 2.31}, {"member": "Si, at a surface Si atom", "note": "Its own record lists a doubt.", "r²SCAN+rVV10": 2.25, "CCSD(T) on a cluster": 2.55, "HSE06-D3(BJ)": 2.28, "rev-vdW-DF2": 2.19, "RPBE": 2.41, "ωB97M-V on a cluster": 2.48}], "agreement": {"margin": 0.03, "all methods but CCSD(T) on a cluster and RPBE and ωB97M-V on a cluster": {"on_each_member's_sign": {"agree": 2, "disagree": 0}, "on_each_pair's_order": {"agree": 1, "disagree": 0}}, "all methods": {"on_each_member's_sign": {"agree": 2, "disagree": 0}, "on_each_pair's_order": {"agree": 1, "disagree": 0}}, "HSE06-D3(BJ) against r²SCAN+rVV10": {"on_each_member's_sign": {"agree": 2, "disagree": 0}, "on_each_pair's_order": {"agree": 1, "disagree": 0}, "mean_difference": 0.045, "mean_absolute_difference_as_percent_of_the_mean_size": 2.1, "mean_absolute_difference_in_changes_between_members_as_percent_of_their_mean_size": 14.3}, "rev-vdW-DF2 against r²SCAN+rVV10": {"on_each_member's_sign": {"agree": 2, "disagree": 0}, "on_each_pair's_order": {"agree": 1, "disagree": 0}, "mean_difference": -0.075, "mean_absolute_difference_as_percent_of_the_mean_size": 3.5, "mean_absolute_difference_in_changes_between_members_as_percent_of_their_mean_size": 14.3}, "CCSD(T) on a cluster against r²SCAN+rVV10": {"on_each_member's_sign": {"agree": 2, "disagree": 0}, "on_each_pair's_order": {"agree": 1, "disagree": 0}, "mean_difference": 0.325, "mean_absolute_difference_as_percent_of_the_mean_size": 15.2, "mean_absolute_difference_in_changes_between_members_as_percent_of_their_mean_size": 23.8}, "RPBE against r²SCAN+rVV10": {"on_each_member's_sign": {"agree": 2, "disagree": 0}, "on_each_pair's_order": {"agree": 1, "disagree": 0}, "mean_difference": 0.145, "mean_absolute_difference_as_percent_of_the_mean_size": 6.8, "mean_absolute_difference_in_changes_between_members_as_percent_of_their_mean_size": 14.3}, "ωB97M-V on a cluster against r²SCAN+rVV10": {"on_each_member's_sign": {"agree": 2, "disagree": 0}, "on_each_pair's_order": {"agree": 1, "disagree": 0}, "mean_difference": 0.25, "mean_absolute_difference_as_percent_of_the_mean_size": 11.7, "mean_absolute_difference_in_changes_between_members_as_percent_of_their_mean_size": 19.0}}}, {"quantity": "the saddle's energy from the gas, in eV", "methods_and_checks": ["Plane-wave PAW DFT on slabs in the DFT code, with no zero-point terms. A learned potential proposed the structures, r²SCAN+rVV10 converged them, and any other method is a single point on those. This sort of step hasn't been checked against measurements. Where 17 of our saddles' energies from the gas were set against experiments, mostly for small molecules on silicon and metals, r²SCAN+rVV10 was off by 0.38 eV on average (70% of their mean size), and too low in 16. On the same structures the error was 0.30 eV (55%) in rev-vdW-DF2, 0.28 eV (51%) in RPBE. RPBE has no dispersion term, so can put a state that dispersion binds, as it does a large adsorbed molecule, far too high. The methods' agreement is therefore also counted without it. A value “on a cluster” is a hybrid's on the slab, corrected to the named method on a cluster that is cut from it, and so isn't independent of that hybrid's."], "members": [{"member": "Ge, at a surface Ge atom", "r²SCAN+rVV10": 2.01, "CCSD(T) on a cluster": 2.35, "HSE06-D3(BJ)": 2.05, "rev-vdW-DF2": 1.92, "RPBE": 2.18, "ωB97M-V on a cluster": 2.27}, {"member": "Si, at a surface Si atom", "note": "Its own record lists a doubt.", "r²SCAN+rVV10": 2.22, "CCSD(T) on a cluster": 2.51, "HSE06-D3(BJ)": 2.24, "rev-vdW-DF2": 2.16, "RPBE": 2.41, "ωB97M-V on a cluster": 2.45}], "agreement": {"margin": 0.03, "all methods but CCSD(T) on a cluster and RPBE and ωB97M-V on a cluster": {"on_each_member's_sign": {"agree": 2, "disagree": 0}, "on_each_pair's_order": {"agree": 1, "disagree": 0}}, "all methods": {"on_each_member's_sign": {"agree": 2, "disagree": 0}, "on_each_pair's_order": {"agree": 1, "disagree": 0}}, "HSE06-D3(BJ) against r²SCAN+rVV10": {"on_each_member's_sign": {"agree": 2, "disagree": 0}, "on_each_pair's_order": {"agree": 1, "disagree": 0}, "mean_difference": 0.03, "mean_absolute_difference_as_percent_of_the_mean_size": 1.4, "mean_absolute_difference_in_changes_between_members_as_percent_of_their_mean_size": 9.5}, "rev-vdW-DF2 against r²SCAN+rVV10": {"on_each_member's_sign": {"agree": 2, "disagree": 0}, "on_each_pair's_order": {"agree": 1, "disagree": 0}, "mean_difference": -0.075, "mean_absolute_difference_as_percent_of_the_mean_size": 3.5, "mean_absolute_difference_in_changes_between_members_as_percent_of_their_mean_size": 14.3}, "CCSD(T) on a cluster against r²SCAN+rVV10": {"on_each_member's_sign": {"agree": 2, "disagree": 0}, "on_each_pair's_order": {"agree": 1, "disagree": 0}, "mean_difference": 0.315, "mean_absolute_difference_as_percent_of_the_mean_size": 14.9, "mean_absolute_difference_in_changes_between_members_as_percent_of_their_mean_size": 23.8}, "RPBE against r²SCAN+rVV10": {"on_each_member's_sign": {"agree": 2, "disagree": 0}, "on_each_pair's_order": {"agree": 1, "disagree": 0}, "mean_difference": 0.18, "mean_absolute_difference_as_percent_of_the_mean_size": 8.5, "mean_absolute_difference_in_changes_between_members_as_percent_of_their_mean_size": 9.5}, "ωB97M-V on a cluster against r²SCAN+rVV10": {"on_each_member's_sign": {"agree": 2, "disagree": 0}, "on_each_pair's_order": {"agree": 1, "disagree": 0}, "mean_difference": 0.245, "mean_absolute_difference_as_percent_of_the_mean_size": 11.6, "mean_absolute_difference_in_changes_between_members_as_percent_of_their_mean_size": 14.3}}}, {"quantity": "the adsorption energy, in eV", "methods_and_checks": ["Plane-wave PAW DFT on slabs in the DFT code, with no zero-point terms. A learned potential proposed the structures, r²SCAN+rVV10 converged them, and any other method is a single point on those. This sort of step hasn't been checked against measurements. Where 17 of our saddles' energies from the gas were set against experiments, mostly for small molecules on silicon and metals, r²SCAN+rVV10 was off by 0.38 eV on average (70% of their mean size), and too low in 16. On the same structures the error was 0.30 eV (55%) in rev-vdW-DF2, 0.28 eV (51%) in RPBE. RPBE has no dispersion term, so can put a state that dispersion binds, as it does a large adsorbed molecule, far too high. The methods' agreement is therefore also counted without it. A value “on a cluster” is a hybrid's on the slab, corrected to the named method on a cluster that is cut from it, and so isn't independent of that hybrid's."], "members": [{"member": "Ge, at a surface Ge atom", "r²SCAN+rVV10": -0.02, "CCSD(T) on a cluster": -0.04, "HSE06-D3(BJ)": -0.04, "rev-vdW-DF2": -0.03, "RPBE": 0.01, "ωB97M-V on a cluster": -0.04}, {"member": "Si, at a surface Si atom", "note": "Its own record lists a doubt.", "r²SCAN+rVV10": -0.03, "CCSD(T) on a cluster": -0.04, "HSE06-D3(BJ)": -0.04, "rev-vdW-DF2": -0.04, "RPBE": 0.0, "ωB97M-V on a cluster": -0.04}], "agreement": {"margin": 0.03, "all methods but CCSD(T) on a cluster and RPBE and ωB97M-V on a cluster": {"on_each_member's_sign": {"agree": 0, "disagree": 0, "too_close_to_tell": 2}, "on_each_pair's_order": {"agree": 0, "disagree": 0, "too_close_to_tell": 1}}, "all methods": {"on_each_member's_sign": {"agree": 0, "disagree": 0, "too_close_to_tell": 2}, "on_each_pair's_order": {"agree": 0, "disagree": 0, "too_close_to_tell": 1}}, "HSE06-D3(BJ) against r²SCAN+rVV10": {"on_each_member's_sign": {"agree": 0, "disagree": 0, "too_close_to_tell": 2}, "on_each_pair's_order": {"agree": 0, "disagree": 0, "too_close_to_tell": 1}, "mean_difference": -0.015, "mean_absolute_difference_as_percent_of_the_mean_size": null, "mean_absolute_difference_in_changes_between_members_as_percent_of_their_mean_size": null}, "rev-vdW-DF2 against r²SCAN+rVV10": {"on_each_member's_sign": {"agree": 0, "disagree": 0, "too_close_to_tell": 2}, "on_each_pair's_order": {"agree": 0, "disagree": 0, "too_close_to_tell": 1}, "mean_difference": -0.01, "mean_absolute_difference_as_percent_of_the_mean_size": null, "mean_absolute_difference_in_changes_between_members_as_percent_of_their_mean_size": null}, "CCSD(T) on a cluster against r²SCAN+rVV10": {"on_each_member's_sign": {"agree": 0, "disagree": 0, "too_close_to_tell": 2}, "on_each_pair's_order": {"agree": 0, "disagree": 0, "too_close_to_tell": 1}, "mean_difference": -0.015, "mean_absolute_difference_as_percent_of_the_mean_size": null, "mean_absolute_difference_in_changes_between_members_as_percent_of_their_mean_size": null}, "RPBE against r²SCAN+rVV10": {"on_each_member's_sign": {"agree": 0, "disagree": 0, "too_close_to_tell": 2}, "on_each_pair's_order": {"agree": 0, "disagree": 0, "too_close_to_tell": 1}, "mean_difference": 0.03, "mean_absolute_difference_as_percent_of_the_mean_size": null, "mean_absolute_difference_in_changes_between_members_as_percent_of_their_mean_size": null}, "ωB97M-V on a cluster against r²SCAN+rVV10": {"on_each_member's_sign": {"agree": 0, "disagree": 0, "too_close_to_tell": 2}, "on_each_pair's_order": {"agree": 0, "disagree": 0, "too_close_to_tell": 1}, "mean_difference": -0.015, "mean_absolute_difference_as_percent_of_the_mean_size": null, "mean_absolute_difference_in_changes_between_members_as_percent_of_their_mean_size": null}}}, {"quantity": "the reaction energy, in eV", "methods_and_checks": ["Plane-wave PAW DFT on slabs in the DFT code, with no zero-point terms. A learned potential proposed the structures, r²SCAN+rVV10 converged them, and any other method is a single point on those. This sort of step hasn't been checked against measurements. Where 17 of our saddles' energies from the gas were set against experiments, mostly for small molecules on silicon and metals, r²SCAN+rVV10 was off by 0.38 eV on average (70% of their mean size), and too low in 16. On the same structures the error was 0.30 eV (55%) in rev-vdW-DF2, 0.28 eV (51%) in RPBE. RPBE has no dispersion term, so can put a state that dispersion binds, as it does a large adsorbed molecule, far too high. The methods' agreement is therefore also counted without it. A value “on a cluster” is a hybrid's on the slab, corrected to the named method on a cluster that is cut from it, and so isn't independent of that hybrid's."], "members": [{"member": "Ge, at a surface Ge atom", "r²SCAN+rVV10": 0.54, "CCSD(T) on a cluster": 0.47, "HSE06-D3(BJ)": 0.5, "rev-vdW-DF2": 0.56, "RPBE": 0.26, "ωB97M-V on a cluster": 0.49}, {"member": "Si, at a surface Si atom", "note": "Its own record lists a doubt.", "r²SCAN+rVV10": 0.75, "CCSD(T) on a cluster": 0.7, "HSE06-D3(BJ)": 0.71, "rev-vdW-DF2": 0.74, "RPBE": 0.39, "ωB97M-V on a cluster": 0.73}], "agreement": {"margin": 0.03, "all methods but CCSD(T) on a cluster and RPBE and ωB97M-V on a cluster": {"on_each_member's_sign": {"agree": 2, "disagree": 0}, "on_each_pair's_order": {"agree": 1, "disagree": 0}}, "all methods": {"on_each_member's_sign": {"agree": 2, "disagree": 0}, "on_each_pair's_order": {"agree": 1, "disagree": 0}}, "HSE06-D3(BJ) against r²SCAN+rVV10": {"on_each_member's_sign": {"agree": 2, "disagree": 0}, "on_each_pair's_order": {"agree": 1, "disagree": 0}, "mean_difference": -0.04, "mean_absolute_difference_as_percent_of_the_mean_size": 6.2, "mean_absolute_difference_in_changes_between_members_as_percent_of_their_mean_size": 0.0}, "rev-vdW-DF2 against r²SCAN+rVV10": {"on_each_member's_sign": {"agree": 2, "disagree": 0}, "on_each_pair's_order": {"agree": 1, "disagree": 0}, "mean_difference": 0.005, "mean_absolute_difference_as_percent_of_the_mean_size": 2.3, "mean_absolute_difference_in_changes_between_members_as_percent_of_their_mean_size": 14.3}, "CCSD(T) on a cluster against r²SCAN+rVV10": {"on_each_member's_sign": {"agree": 2, "disagree": 0}, "on_each_pair's_order": {"agree": 1, "disagree": 0}, "mean_difference": -0.06, "mean_absolute_difference_as_percent_of_the_mean_size": 9.3, "mean_absolute_difference_in_changes_between_members_as_percent_of_their_mean_size": 9.5}, "RPBE against r²SCAN+rVV10": {"on_each_member's_sign": {"agree": 2, "disagree": 0}, "on_each_pair's_order": {"agree": 1, "disagree": 0}, "mean_difference": -0.32, "mean_absolute_difference_as_percent_of_the_mean_size": 49.6, "mean_absolute_difference_in_changes_between_members_as_percent_of_their_mean_size": 38.1}, "ωB97M-V on a cluster against r²SCAN+rVV10": {"on_each_member's_sign": {"agree": 2, "disagree": 0}, "on_each_pair's_order": {"agree": 1, "disagree": 0}, "mean_difference": -0.035, "mean_absolute_difference_as_percent_of_the_mean_size": 5.4, "mean_absolute_difference_in_changes_between_members_as_percent_of_their_mean_size": 14.3}}}]}